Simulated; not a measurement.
{"formula": "Cs2TlAgBr6", "space_group": "Fm-3m", "property": "relaxed structure and ground state", "method": {"name": "LAK", "program": "VASP 6.6.1", "in_general": "The crystal is relaxed with density functional theory in VASP, a plane-wave PAW code, using LAK, a meta-GGA functional, with spin. DFT starts from a learned potential's guess (PET-MAD or PET-OMat) where that lies near the starting structure, and from the starting structure too where the guess goes far. A few collinear magnetic orders are tried wherever a moment survives, and the relaxation keeps the starting symmetry unless such an order lowers it. All this is at 0 K, for perfectly ordered crystals, without zero-point energy, spin–orbit coupling, a Hubbard U or long-range dispersion forces. VASP gives the energies, forces and stresses, and our own optimiser moves the atoms and the cell, with the stress corrected for the finite cutoff."}, "values": {"volume_Å3_per_atom": 36.01, "density_g_per_cm3": 4.88, "formation_energy_eV_per_atom": -1.213, "band_gap_eV": 0.0, "magnetic_order": "none"}, "structure": {"cell": {"a": 11.293}, "sites": [["Cs", "8c", 0.25, 0.25, 0.25], ["Tl", "4a", 0, 0, 0], ["Ag", "4b", 0.5, 0.5, 0.5], ["Br", "24e", 0.2492, 0, 0]], "relaxed_in": "LAK", "starting_structure": "a calculated one from the Materials Project", "before_relaxation": {"space_group": "Fm-3m", "cell": {"a": 11.148}, "sites": [["Cs", "8c", 0.25, 0.25, 0.25], ["Tl", "4a", 0, 0, 0], ["Ag", "4b", 0.5, 0.5, 0.5], ["Br", "24e", 0.2515, 0, 0]]}}, "notes_on_the_results": {"notes": ["Relaxed Cs₂TlAgBr₆: space group Fm-3m, 10 atoms in the primitive cell, 36.01 Å³ per atom, 4.88 g/cm³", "Neighbours: Cs has 12 Br at 3.99 Å [CsBr₁₂ cuboctahedron]. Tl has 6 Br at 2.81 Å [TlBr₆ octahedron]. Ag has 6 Br at 2.83 Å [AgBr₆ octahedron]. Br has 1 Tl at 2.81 Å, 1 Ag at 2.83 Å (Tl–Br–Ag 180°) and 4 Cs at 3.99 Å.", "Formation energy: −1.213 eV per atom, from bcc Cs (space group Im-3m), hcp Tl (space group P6_3/mmc), fcc Ag (space group Fm-3m) and solid Br₂ (space group Cmce).", "Magnetism: no moments. No lower state came from starting with parallel spins.", "Band gap (LAK): none, as the valence and conduction bands overlap, by at least 0.06 eV. The density of states at the Fermi level, averaged over about 0.1 eV, is 0.08 per eV per atom."]}, "run_times": {"this_calculation": ["VASP, LAK single point, 3 runs (10 atoms, light settings): from 1.9 min (16 k-points, spin-polarised) to 4.2 min (4×4×4 k-mesh, spin-polarised) on 4 vCPUs (AMD EPYC), summing to 8.2 min.", "The learned potential PET-OMat, finite-difference Hessian to precondition DFT's relaxation, 3 runs (10 atoms): 7 to 11 s each on 4 vCPUs, summing to 25 s.", "VASP, LAK relaxation, 2 runs (10 atoms, 4×4×4 k-mesh): 6.8 min (3 steps) and 7.7 min (4 steps) on 4 vCPUs (AMD EPYC).", "VASP, LAK relaxation (10 atoms, 5×5×5 k-mesh, 3 steps): 3.1 min on 16 vCPUs (AMD EPYC).", "VASP, LAK single point with band energies (10 atoms, 5×5×5 k-mesh, bands at 118 k-points): 26 min on 4 vCPUs (AMD EPYC).", "Together these used 4.1 vCPU-hours."]}}